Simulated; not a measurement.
{"formula": "TiV2C3", "space_group": "C2/m", "property": "Bader charges", "method": {"name": "r²SCAN, with Bader's analysis of the density", "program": "our DFT code", "known_error": "In our tests on over 100 crystals, our DFT code's and VASP's mean charges of an element differed by 0.01 e in the median, and by about 0.3 e at most, in perchlorates, where our DFT code's match a calculation with all the electrons."}, "notes": ["A Bader charge is not an oxidation state: in a salt it's usually smaller, and in an alloy it also counts how the atoms share the space.", "Our own script averages the atoms' charges, and gives any maximum of the density on a bond between two like atoms of a non-metal or metalloid to those atoms.", "Electrons between the atoms, as in an electride, count as an atom's unless the density has a maximum there."], "values": {"mean_charges_e": {"Ti": 1.76, "V": 1.62, "C": -1.67}, "mean_basin_volumes_Å3": {"Ti": 7.5, "V": 7.5, "C": 11.0}}, "structure": {"cell": {"a": 5.143, "b": 8.907, "c": 5.15, "beta": 109.42}, "sites": [["Ti", "4g", 0, 0.3332, 0], ["V", "2a", 0, 0, 0], ["V", "2d", 0, 0.5, 0.5], ["V", "4h", 0, 0.168, 0.5], ["C", "4i", 0.2438, 0, 0.742], ["C", "8j", 0.25, 0.1649, 0.2554]], "relaxed_in": "r²SCAN", "starting_structure": "a calculated one from the Alexandria database"}, "ground_state": {"method": "r²SCAN", "program": "our DFT code", "energy_above_hull_meV_per_atom": 44, "magnetic_order": "none"}, "run_times": {"this_property": ["Our DFT code, r²SCAN single point with Bader charges (12 atoms, 768 k-points): 17 s on 16 vCPUs (AMD EPYC)."]}}